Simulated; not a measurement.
{"formula": "NaIn3F6", "space_group": "Fm-3m", "property": "effective masses", "method": {"name": "r²SCAN without spin–orbit coupling or phonons, as the bare bands' conductivity masses, averaged over each edge's carriers at 300 K", "program": "The DFT code and BoltzTraP2 26.3.1", "known_error": "In our tests against HSE06 with spin–orbit coupling, r²SCAN's mean masses were 8% off for the electrons of 12 semiconductors and 13% off for the holes of nine, which were mostly too light."}, "notes": ["The distance to the next band is the least at one k-point, among the states within 0.1 eV of the edge.", "The remaining notes are on the crystal's structure and ground state.", "The gap of a halide in r²SCAN is typically 25 to 35% too narrow, by our tests."], "structure": {"cell": {"a": 8.644}, "sites": [["Na", "4a", 0, 0, 0], ["In", "4b", 0.5, 0.5, 0.5], ["In", "8c", 0.25, 0.25, 0.25], ["F", "24e", 0.2596, 0, 0]], "relaxed_in": "r²SCAN", "starting_structure": "a calculated one from the Alexandria database"}, "values": {"electron_mass_mₑ": 0.52, "electron_density_of_states_mass_mₑ": 1.2, "effective_density_of_conduction_states_at_300_K_per_cm3": 3.5e+19, "conduction_bottom_at": "X", "distance_to_the_next_conduction_band_eV": 1.12, "hole_mass_mₑ": 2.0, "hole_density_of_states_mass_mₑ": 4.8, "effective_density_of_valence_states_at_300_K_per_cm3": 2.6e+20, "valence_top_at": "X", "distance_to_the_next_valence_band_eV": 0.03}, "ground_state": {"method": "r²SCAN", "program": "dft", "energy_above_hull_meV_per_atom": 56, "magnetic_order": "none"}, "run_times": {"this_property": ["r²SCAN single point with band energies, 3 runs (10 atoms, 4×4×4 k-mesh): from 5 s (bands at 20 k-points) to 13 s (bands at 87 k-points) on 4 vCPUs, summing to 27 s.", "r²SCAN single point with band energies, 3 runs (10 atoms, 4×4×4 k-mesh): from 7 s to 10 s (both of those: bands at 320 k-points) on 16 vCPUs (Intel Xeon), summing to 27 s.", "BoltzTraP2, band interpolation and Boltzmann transport (10 atoms, 3 bands, 379 irreducible k-points): 21 s on 4 vCPUs (AMD EPYC).", "Together these used 10 vCPU-minutes."]}}